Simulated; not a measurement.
{"formula": "Cu2HgSnTe2Se2", "space_group": "C2", "property": "point defect", "of": {"defect": "F on Se's site"}, "method": {"name": "HSE06 supercell at one k-point, with the atoms held where r²SCAN+rVV10 left them after a search in PBEsol, and corrected for its size", "program": "VASP 6.6.1, with our DFT code for the band gap and the permittivities, and pydefect 0.10.1 for the correction", "known_error": "Twenty donors' levels were 0.13 eV from measured ones on average, but the eight deeper than 0.1 eV were 0.3 off and the worst 1.2; those tests had no host whose gap r²SCAN closes."}, "notes": ["Charges from +1 to −1 were calculated, in a supercell of 48 atoms whose images lie 11.2 Å apart. There, at one mean-value k-point, away from Γ, VASP relaxed eleven defect structures with PBEsol, and then, with r²SCAN+rVV10, the best at each charge that the defect held. A relaxation stops, often at its first step in the second functional, once it is predicted to gain under 4 meV more in the first or 8 meV in the second, and that gain is counted. One that runs out of steps may have up to 50 meV left. The size correction (after Kumagai and Oba) uses a static permittivity of 17 to 20 by axis, from our DFT code's perturbation theory with r²SCAN. That functional gives this crystal next to no gap, so the permittivity is a rough one, from a coarse k-mesh that avoids the points of high symmetry.", "A shallow level's depth isn't the hybrid's own, since the model takes its mass and permittivity from the study in r²SCAN.", "The remaining notes are on the crystal's structure and ground state.", "r²SCAN+rVV10 puts Cu's and Ag's filled d levels too high, so such a compound's gap is typically 0.6 to 1.1 eV too narrow, and can close."], "caution": "Some of these results are doubtful; see the notes after them.", "structure": {"cell": {"a": 13.254, "b": 6.028, "c": 6.018, "beta": 116.4}, "sites": [["Cu", "4c", 0.2499, 0, 0.2766], ["Hg", "2a", 0, 0.4976, 0], ["Sn", "2b", 0, 0.0284, 0.5], ["Te", "4c", 0.1451, 0.7609, 0.8873], ["Se", "4c", 0.14, 0.2514, 0.3918]], "relaxed_in": "r²SCAN+rVV10", "starting_structure": "a calculated one from the Open Quantum Materials Database"}, "values": {"host_band_gap_eV": 0.37, "stable_charges": [1, 0], "transition_levels": [{"charges": "+1/0", "above_valence_band_eV": 0.37, "below_conduction_band_eV": 0.0, "kind": "shallow donor"}]}, "ground_state": {"method": "r²SCAN+rVV10", "program": "our DFT code", "energy_above_hull_meV_per_atom": 23, "magnetic_order": "none"}, "notes_on_the_results": {"notes": ["VASP then ran HSE06 on two of the defect's structures and on the perfect cell, with the atoms held. Those are the states that were stable in r²SCAN or might become so, and the hybrid hasn't tested any other charge. The valence-band top is the perfect cell's highest level, moved by r²SCAN's step from its k-point to the true top, and the gap of 0.4 eV is HSE06's by our DFT code. Spin–orbit coupling is left out, and may narrow that gap by up to a few tenths of an eV.", "As the Fermi level rises through the gap, the defect's charge goes from +1 to 0. (+1/0) is shallow: no deeper state of its electron was found, and a hydrogen-like model with a calculated band mass of 0.097 free-electron masses binds it by under 0.01 eV. No negative state was found to be stable in the gap (though the crossing (+1/−1) lies only 0.01 eV inside the conduction band).", "Counting from the valence-band top, the study from r²SCAN+rVV10's energies, in the same gap, has (+1/−1) at 0.16 eV.", "At a charge of +1, it has 1 Sn at 2.01 Å, where Se had 2 Cu at 2.40 Å, 1 Sn at 2.60 Å and 1 Hg at 2.70 Å (of which 2 Cu are now 2.63 to 3.68 Å away and 1 Hg is now 3.39 Å away), and lies 0.7 Å off the site, and one Cu atom has moved 0.7 Å away from the defect's site.", "With so narrow a gap in r²SCAN the bands are far from parabolic, so the band mass is rough, and so is a shallow level's depth. Only the nearest neighbours are listed, so longer bonds may be left out.", "In r²SCAN+rVV10 the crystal's bands meet or nearly do, so its step to the valence-band top is rough."]}, "run_times": {"this_property": ["Our DFT code, r²SCAN single point, 2 runs (8 atoms): 18 s (50 k-points) and 82 s (432 k-points) on 4 vCPUs (Intel Xeon Platinum 8488C).", "Our DFT code, r²SCAN single point with band energies, 3 runs (8 atoms): from 15 s (5×5×5 k-mesh, bands at 4 k-points) to 2.2 min (200 k-points, bands at 296 k-points) on 4 vCPUs (Intel Xeon), summing to 2.8 min.", "Our DFT code, r²SCAN single point with band energies (8 atoms, 200 k-points, bands at 10 k-points): 6 s on 16 vCPUs (AMD EPYC).", "Our DFT code, HSE06 single point with band energies, 3 runs (8 atoms, 75 k-points): from 2.5 min (bands at 2 k-points) to 3.4 min (bands at 5 k-points) on 16 vCPUs (AMD EPYC), summing to 8.8 min.", "Our DFT code, HSE06 single point (8 atoms, 75 k-points): 73 s on 16 vCPUs (AMD EPYC).", "Our DFT code, r²SCAN DFPT permittivity and Born charges with their ground state (8 atoms, 42 k-points): 3.0 min on 16 vCPUs (AMD EPYC).", "Our DFT code, r²SCAN DFPT Γ-point phonons with their ground state (8 atoms, 42 k-points): 78 min on 4 vCPUs (Intel Xeon 6975P-C).", "pydefect, finite-size charge corrections, 12 runs: 2 to 3 s each on 4 vCPUs (AMD EPYC), summing to 30 s.", "Its runs, timed or not, include those on the perfect crystal, and the semilocal search for the defect's structures."]}}